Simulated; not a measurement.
{"formula": "Sr2MgMoO6", "space_group": "I4/m", "property": "Seebeck coefficient against doping and temperature", "of": {"carriers": "electrons"}, "method": {"name": "Boltzmann equation at a constant relaxation time, on r²SCAN's bands with spin–orbit coupling", "program": "The DFT code and BoltzTraP2 26.3.1", "known_error": "In our only tests with gaps over 1 eV in r²SCAN, on three oxides and TiCoSb, whose gaps reach 2.2 eV, it fell short of all 14 measured coefficients, typically by a third."}, "notes": ["BoltzTraP2 interpolated the bands from 440 k-points that symmetry leaves distinct, and misses further points near the edges by about 1 meV.", "Each mass is that of one parabolic band with as many electrons and the same conductivity or Seebeck coefficient.", "The values without an axis are for grains of all orientations side by side.", "While one sign of carrier conducts, the coefficient depends on how the relaxation time changes with energy, and not on its length. The second set of values has scattering in proportion to the density of states, which in doped crystals missed measurements by more, nearly always falling short, and sometimes had the wrong sign.", "Doping only moves the Fermi level in the static crystal's bands, which is crude at 10²¹ per cm³. Phonon drag and polarons are left out, and whether the crystal can be so doped or so heated isn't calculated.", "The remaining notes are on the crystal's structure and ground state.", "A measured crystal that otherwise matches it is reported with a distortion to a lower symmetry, which the calculated one lacks.", "The gap in r²SCAN is typically 20 to 30% too narrow, by our tests."], "caution": "Some of these results are doubtful; see the notes after them.", "values": {"net_doping_per_cm3": [1e+18, 1e+19, 1e+20, 1e+21], "seebeck_coefficient_microvolt_per_K": {"300 K": [-633, -436, -246, -101], "600 K": [-739, -541, -345, -164], "900 K": [-789, -591, -393, -202]}, "seebeck_coefficient_with_scattering_by_density_of_states_microvolt_per_K": {"300 K": [-562, -365, -177, -46], "600 K": [-662, -464, -270, -99], "900 K": [-721, -523, -326, -141]}, "seebeck_coefficient_by_axis_microvolt_per_K": {"a": {"300 K": [-639, -442, -252, -105], "600 K": [-747, -548, -352, -170], "900 K": [-796, -598, -400, -207]}, "c": {"300 K": [-626, -429, -238, -94], "600 K": [-730, -531, -336, -156], "900 K": [-780, -582, -384, -193]}}, "conductivity_over_relaxation_time_1e18_per_ohm_m_s": {"300 K": [0.022, 0.22, 2.1, 19], "600 K": [0.019, 0.19, 1.8, 17], "900 K": [0.015, 0.15, 1.5, 14]}, "conductivity_over_relaxation_time_by_axis_1e18_per_ohm_m_s": {"a": {"300 K": [0.017, 0.17, 1.7, 16], "600 K": [0.016, 0.16, 1.6, 15], "900 K": [0.013, 0.13, 1.3, 13]}, "c": {"300 K": [0.03, 0.3, 3.0, 25], "600 K": [0.024, 0.24, 2.4, 21], "900 K": [0.019, 0.19, 1.9, 17]}}, "fermi_level_above_the_conduction_band_bottom_eV": {"300 K": [-0.12, -0.06, 0.0, 0.11], "600 K": [-0.31, -0.19, -0.07, 0.08], "900 K": [-0.53, -0.35, -0.17, 0.03]}, "conductivity_mass_in_electron_masses": {"300 K": [1.3, 1.3, 1.3, 1.5], "600 K": [1.5, 1.5, 1.5, 1.7], "900 K": [1.8, 1.8, 1.8, 2.0]}, "seebeck_mass_in_electron_masses": {"300 K": [3.0, 3.0, 3.0, 3.6], "600 K": [3.4, 3.4, 3.4, 3.5], "900 K": [3.3, 3.3, 3.3, 3.2]}, "highest_power_factor_over_relaxation_time_1e10_W_per_m_K2_s": {"300 K": 19, "600 K": 46, "900 K": 57}, "doping_at_that_power_factor_per_cm3": {"300 K": 9e+20, "600 K": 1e+21, "900 K": 1e+21}, "seebeck_coefficient_at_that_power_factor_microvolt_per_K": {"300 K": -106, "600 K": -164, "900 K": -202}, "gap_of_these_bands_eV": 2.56}, "structure": {"cell": {"a": 5.559, "c": 7.959}, "sites": [["Sr", "4d", 0, 0.5, 0.25], ["Mg", "2a", 0, 0, 0], ["Mo", "2b", 0, 0, 0.5], ["O", "4e", 0, 0, 0.259], ["O", "8h", 0.2239, 0.2946, 0]], "relaxed_in": "r²SCAN", "starting_structure": "a measured one from the Crystallography Open Database"}, "ground_state": {"method": "r²SCAN", "program": "dft", "energy_above_hull_meV_per_atom": 0, "magnetic_order": "none"}, "notes_on_the_results": {"notes": ["The bands have a gap of 2.56 eV, against a gap of 2.57 eV without spin–orbit coupling.", "Within 0.3 eV of their bottom, the conduction bands have minima at the zone-boundary point k = (0.5, 0.5, 0) (one valley), at the zone-boundary point k = (0.5, 0.5, 0) (one valley), at the zone-boundary point k = (0, 0, 1) (one valley, 0.06 eV higher) and at Γ (one valley, 0.20 eV higher). Here k is in the reciprocal axes of the conventional cell. Valleys with a barrier of under 15 meV between them count as one.", "The highest power factor is sought among the dopings of 10¹⁷ to 10²¹ per cm³ that give the coefficient the carriers' own sign, and leave the Fermi level within 0.5 eV of the gap. At 600 and 900 K it is still rising at one of those limits.", "The remaining notes are on the crystal's structure and ground state.", "The crystal's relaxation began in space group P-1 with 10 atoms in the primitive cell, and ended within 0.03 Å of the higher symmetry of space group I4/m."]}, "run_times": {"this_property": ["r²SCAN+SOC single point with band energies, 2 runs (10 atoms, 4×4×4 k-mesh): 22 s (bands at 172 k-points) and 29 s (bands at 300 k-points) on 16 vCPUs (AMD EPYC).", "BoltzTraP2, band interpolation and Boltzmann transport (10 atoms, 12 bands, 440 irreducible k-points): 10 s on 4 vCPUs (AMD EPYC).", "BoltzTraP2, band interpolation and search for valleys (10 atoms, 12 bands, 440 irreducible k-points): 3 s on 4 vCPUs (AMD EPYC).", "Together these used 14 vCPU-minutes."]}}